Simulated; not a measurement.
{"fragment": "cyclo[C(CH2)CHCCHCH]", "formula": "C6H5", "face": "D0₂₃-ZrAl₃(110)", "about": "Part of a network of reactions for the thermal atomic layer deposition of ZrAl3 on itself. The slab was cut from the crystal at rev-vdW-DF2's lattice (a = 4.007, c = 17.296 Å), and is 8.6 Å thick, with its lowest 57% of atoms held and Al outermost. In rev-vdW-DF2 it had the lowest surface energy of 26 endings of 5 low-index faces that aren't polar, each in its smallest cell, at chemical potentials midway between those of the film's equilibria with its two neighbouring solids. In rev-vdW-DF2's tests of this slab with Cl, CO and an adatom, a finer k-mesh than the energies' moved an energy of adsorption by up to 0.03 eV (1.9%), a wider cell (where the site was the same) by 0.01 eV (0.7%), and more held layers by 0.05 eV (3.6%), where the percentages are of those energies' mean size. The film is taken to be this form of the crystal, though it may grow in another, or be amorphous.", "method": "Plane-wave PAW DFT. rev-vdW-DF2 made the structures and vibrations, from starts that learned potentials proposed, and r²SCAN+rVV10, optB88-vdW and RPBE are single points on those structures. optB88-vdW is close kin to rev-vdW-DF2, so their agreement shows little, and RPBE has no dispersion, so it binds large fragments too weakly. A star marks what is adsorbed. Each fragment is alone in its cell on a clean face, where a film that grows is crowded and rough. Energies are electronic, with no zero-point energy unless they say so. The slab is Al66Zr18, with its lowest 48 atoms held, in a cell of 1.47 nm² by 25 Å, with a dipole correction. Its k-mesh is 2×2 shifted for structures and 3×3 shifted for energies, which are extrapolated from a Gaussian smearing of 0.2 eV. Each energy had a search for lower electronic states. rev-vdW-DF2's also tested for a magnet, and the other methods have spin only where it found one. Free molecules and solids were relaxed in rev-vdW-DF2 too, in cells and meshes of their own, and each method has one cutoff for them and the slab. Atoms count as bonded within 1.22 times the sum of their covalent radii plus 0.1 Å, and hollows of different stacking aren't told apart. Wavenumbers are with the slab held still, so by the reduced mass the stretch of a bond to one of its atoms is too low, by up to about half where that atom is much the lighter.", "search": "The learned potential PET-MAD relaxed 112 starts, which were made by docking it at random sites. It then tried 96 changes to the lowest. Another learned potential relaxed 144 more starts. DFT relaxed 4 of the proposed structures.", "known_errors": ["Against 9 binding energies of H, O and small molecules on Ru, Rh and Ir, derived from measurements, the mean absolute error was 0.33 eV (29% of the mean size) in rev-vdW-DF2, 0.49 (43%) in r²SCAN+rVV10, 0.33 (29%) in optB88-vdW and 0.29 (25%) in RPBE. In rev-vdW-DF2, all of them were too strong. RPBE's error is mostly that of NH₃ and two alkanes, which it binds too weakly or not at all. In rev-vdW-DF2, 7 differences between them of over 0.2 eV (0.61 on average) were 25% off, and 100% had the right sign. So rev-vdW-DF2 missed our pass mark (0.2 eV and 25%, with differences under 50% off and 85% right in sign). Trends between faces are barely tested. No measured case had a halogen, a precursor or a large ligand, or was on Mo or a compound.", "A random 75 early fragments were searched again, about three times as hard and from another seed. In rev-vdW-DF2 that found a state over 0.1 eV lower (3% of a mean formation energy) in 6 of them, by at most 0.8 eV. The larger ones among them had had about 50 to 65 starts on PET-MAD, where later ones have 112."], "first_starts_that_became_something_else_on_PET-MAD": {"cyclo[C(CH2)CCHCCH]* + H*": 2}, "formation_energy_eV": {"reaction": "6 CH4(g) → cyclo[C(CH2)CHCCHCH]* + 9.5 H2(g)", "rev-vdW-DF2": 6.41, "r²SCAN+rVV10": 7.32, "optB88-vdW": 6.36, "RPBE": 8.16, "range": "1.80 eV, 25% of their mean size (0.96 eV without RPBE)", "signs": "agree"}, "in_rev-vdW-DF2": {"bonded": "C to 1 Al (×2); C to 1 Al and 1 Zr; C to 2 Al and 1 Zr", "bonds_to_the_slab_Å": {"C1–Al(s)": [2.07], "C5–Al(s)": [2.54], "C5–Zr(s)": [2.6], "C7–Al(s)": [1.97, 2.4], "C7–Zr(s)": [2.73], "C8–Al(s)": [2.18]}, "own_bonds_Å": {"C1–C4": 1.46, "C4–C5": 1.48, "C5–C7": 1.48, "C7–C8": 1.46, "C4–C10": 1.4, "C8–C10": 1.42}, "bader_charge_e": -2.27, "bader_charges_e": {"C1": -0.54, "C4": -0.06, "C5": -0.41, "C7": -0.93, "C8": -0.38, "C10": -0.05}, "work_function_eV": {"clean": 4.21, "with_it": 4.11}, "d_band_centre_of_the_bonded_atoms_when_clean_eV": 1.24, "largest_move_of_a_slab_atom_Å": 0.3, "poses_and_their_eV_above_it_on_the_structures_mesh": [["C to 1 Al (×2); C to 1 Al and 1 Zr; C to 2 Al and 1 Zr", 0.0], ["C to 1 Al (×5); C to 2 Al", 0.19], ["C to 1 Al (×2); C to 1 Zr; C to 2 Al", 0.34]], "structure_Å": "C1 0.00 0.00 2.24; H2 -1.05 -0.09 2.54; H3 0.54 0.70 2.89; C4 0.69 -1.26 2.01; C5 0.14 -2.34 1.16; H6 -0.81 -2.79 1.52; C7 1.21 -3.33 0.94; C8 2.34 -2.85 1.74; H9 3.17 -3.49 2.05; C10 2.01 -1.61 2.34; H11 2.68 -1.00 2.95; Al(s) -0.07 0.46 0.22; Zr(s) 0.46 -2.19 -1.42; Al(s) -2.02 -1.80 -0.07; Al(s) 3.15 -2.58 -0.27; Al(s) 0.99 -4.95 -0.17"}, "run_times": ["a search for a fragment's poses with the learned potential PET-MAD (95 atoms): 544 s on 16 vCPUs (AMD EPYC).", "relaxations with a learned potential, and not DFT (95 atoms): 16 s on one shared H100.", "rev-vdW-DF2 relaxation of a slab, 5 runs (84 to 95 atoms): 34 to 247 s each on 16 vCPUs (Intel Xeon).", "rev-vdW-DF2 single point on a slab, with a search for lower electronic states, 3 runs (84 to 95 atoms): 63 to 272 s each on 16 vCPUs (AMD EPYC, Intel Xeon).", "r²SCAN+rVV10 single point on a slab, with a search for lower electronic states, 2 runs (84 to 95 atoms): 99 to 172 s each on 16 vCPUs (AMD EPYC).", "optB88-vdW single point on a slab, with a search for lower electronic states, 2 runs (84 to 95 atoms): 56 to 94 s each on 16 vCPUs (AMD EPYC, Intel Xeon).", "RPBE single point on a slab, with a search for lower electronic states, 2 runs (84 to 95 atoms): 28 to 31 s each on 16 vCPUs (AMD EPYC).", "rev-vdW-DF2 force constants of an adsorbate by finite differences in the DFT code, 2 runs (95 atoms): 357 to 1,387 s each on 16 vCPUs (AMD EPYC, Intel Xeon)."]}